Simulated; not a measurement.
{"formula": "Sc8SiSe4S3", "space_group": "R-3m", "property": "relaxed structure and formation energy", "method": {"name": "r²SCAN", "program": "dft", "known_error": "On compounds other than oxides and halides in our tests, it missed measured formation enthalpies by 0.06 eV per atom and volumes by 1.6% on average. Its competing phases and elements may have used any of our builds. Put on one zero, their energies agreed within 0.13 meV per atom in nine of ten, but about one magnetic run in fifty ended in another state."}, "notes": ["A learned potential took the relaxation's first steps, and DFT finished it. No distortion of lower symmetry was looked for, except any that an order of spins or orbitals brings, so the crystal may be unstable against one.", "The hull is built from a list of measured and predicted phases of these elements, in the same method. Most of those were relaxed by a learned potential and then loosely by DFT, which in a few left the potential's cell as it was.", "In our tests the cohesive energies of 22 transition metals missed by 0.4 eV per atom on average, and a compound carries its elements' errors in proportion.", "The states at the Fermi level are averaged over about 0.1 eV.", "A label such as Sc1 counts that element's sites, in the structure's order.", "The formation energy is relative to hcp Sc (ferromagnetic in r²SCAN, unlike the real metal; the moments lower that metal by about 40 meV per Sc atom), diamond Si, trigonal Se and orthorhombic S₈.", "Our list of phases has no other structure of this formula, so none was compared."], "values": {"formation_energy_eV_per_atom": -1.835, "energy_above_hull_meV_per_atom": 22, "cohesive_energy_eV_per_atom": 5.33, "band_gap_eV": 0.0, "states_at_fermi_level_per_eV_per_atom": 0.45, "unenhanced_sommerfeld_coefficient_mJ_per_K2_per_mol_of_atoms": 1.07, "density_g_per_cm3": 4.28, "volume_Å3_per_atom": 19.4, "magnetic_order": "none", "dimensions_of_bonding": 3, "is_polar": false, "nearest_neighbours_Å": {"Sc–S": 2.59, "Sc–Si": 2.59, "Sc–Se": 2.77}, "neighbours": {"Sc1": "3 S at 2.59 Å, 3 Se at 2.79 Å and 3 Sc at 3.58 Å [ScS₃Se₃ octahedron, angles 85 to 94°]", "Sc2": "1 Si at 2.59 Å, 2 S at 2.61 Å, 3 Se (2 at 2.77 and 1 at 2.79 Å) and 3 Sc at 3.58 Å", "Si": "6 Sc at 2.59 Å [octahedron]", "Se1": "6 Sc at 2.79 Å", "Se2": "6 Sc (4 at 2.77 and 2 at 2.79 Å)", "S": "6 Sc (2 at 2.59 and 4 at 2.61 Å)"}, "lowest_mixture_of_other_formulas": [{"formula": "Sc2SeS", "space_group": "P6_3/mmc", "share_of_atoms": 0.75, "formation_energy_eV_per_atom": -2.017, "structure_is_by_analogy": true}, {"formula": "Sc3SiSe2", "space_group": "C2/c", "share_of_atoms": 0.188, "formation_energy_eV_per_atom": -1.545, "structure_is_from": "Alexandria"}, {"formula": "ScSi", "space_group": "Cmcm", "share_of_atoms": 0.062, "formation_energy_eV_per_atom": -0.87, "structure_is_from": "the Materials Project"}], "energy_above_that_mixture_meV_per_atom": 22}, "structure": {"cell": {"a": 7.562, "c": 18.803}, "sites": [["Sc", "6c", 0, 0, 0.2589], ["Sc", "18h", 0.1655, 0.8345, 0.0757], ["Si", "3a", 0, 0, 0], ["Se", "3b", 0, 0, 0.5], ["Se", "9d", 0.5, 0, 0.5], ["S", "9e", 0.5, 0, 0]], "relaxed_in": "r²SCAN", "before_relaxation": {"source": "a calculated one from the Alexandria database", "space_group": "R-3m", "cell": {"a": 7.569, "c": 18.895}, "sites": [["Sc", "6c", 0, 0, 0.2597], ["Sc", "18h", 0.1661, 0.8339, 0.0754], ["Si", "3a", 0, 0, 0], ["Se", "3b", 0, 0, 0.5], ["Se", "9d", 0.5, 0, 0.5], ["S", "9e", 0.5, 0, 0]]}}, "notes_on_the_results": {"notes": ["Through its 3 Se and 3 S, Sc1 shares edges with 12 Sc, and corners with 6 Sc (Sc–S/Se–Sc 180°). Through its 3 Se and 2 S, Sc2 shares edges with 8 Sc, and corners with 9 Sc (Sc–S/Se–Sc 85 to 180°). That count leaves out Si.", "No lower state came from starting with parallel spins."]}, "run_times": {"relaxation_and_ground_state": ["The learned potential PET-MAD, first guess at the structure, which DFT may not use (16 atoms): 9 s on 4 vCPUs (AMD EPYC).", "r²SCAN single point, 2 runs (16 atoms): 13 s (5×5×5 k-mesh, light settings) and 14 s (3×3×3 k-mesh, spin-polarised) on 4 vCPUs (AMD EPYC).", "r²SCAN single point, 3 runs (16 atoms): from 8 s (5×5×5 k-mesh, spin-polarised, light settings) to 12 s (9×9×9 k-mesh) on 16 vCPUs (AMD EPYC), summing to 29 s.", "r²SCAN relaxation (16 atoms, 5×5×5 k-mesh, 5 steps): 12 s on 16 vCPUs (AMD EPYC).", "r²SCAN single point with band energies (16 atoms, 196 k-points, bands at 101 k-points): 17 s on 16 vCPUs (AMD EPYC).", "Together these used 18 vCPU-minutes."]}}